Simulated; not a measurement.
{"formula": "Ba2NiRhO6", "space_group": "Fm-3m", "property": "refractive index and optical absorption", "method": {"name": "r²SCAN+U by independent particles, moved to HSE06's gap, without excitons, local fields, phonons or spin–orbit coupling", "program": "dft", "known_error": "We have no test on magnets, and in our tests on 54 other crystals with direct gaps over 1.2 eV, it missed the refractive index measured below the gap by 3% on average."}, "notes": ["The onsets share the error of HSE06's gap. In our tests on 44 magnetic insulators of 3d metals, HSE06 missed the measured gap, mostly an edge of absorption, by 0.7 eV on average, and was usually too wide.", "The remaining notes are on the crystal's structure and ground state.", "r²SCAN+U can choose the wrong magnetic order, or give one to a crystal that really has none."], "caution": "Some of these results are doubtful; see the notes after them.", "values": {"refractive_index_at_long_wavelengths": 3.04, "electronic_permittivity": 9.25, "refractive_index_at_589_nm": 3.15, "abbe_number": null, "onset_of_direct_absorption_at_1_per_μm_eV": 1.33, "onset_above_band_gap_eV": 0.09, "onset_of_direct_absorption_at_10_per_μm_eV": 1.67, "direct_absorption_at_589_nm_per_μm": 36, "efficiency_of_an_ideal_solar_cell_0.5_μm_thick_by_direct_absorption_percent": 30.6}, "structure": {"cell": {"a": 8.026}, "sites": [["Ba", "8c", 0.25, 0.25, 0.25], ["Ni", "4a", 0, 0, 0], ["Rh", "4b", 0.5, 0.5, 0.5], ["O", "24e", 0.2581, 0, 0]], "relaxed_in": "r²SCAN+U (U = 2.4 eV on Ni)", "starting_structure": "a calculated one from the Alexandria database"}, "ground_state": {"method": "r²SCAN+U", "program": "dft", "energy_above_hull_meV_per_atom": 19, "magnetic_order": "antiferromagnetic"}, "notes_on_the_results": {"notes": ["Every transition is moved up by 0.71 eV, which makes the least direct gap 1.24 eV, as in HSE06. That is also its band gap.", "The transition across r²SCAN+U's least direct gap is forbidden or nearly so: its Kane energy 2|p|²/m is under 0.01 eV. The first transition at that point whose mean Kane energy is 1 eV or more lies 1.84 eV higher.", "Some polarisation reaches 1 per μm at 1.31 eV, and at 1.47 eV all of them do, a spread of 0.16 eV.", "Up to 8 eV, the mean ε₂, smoothed, has peaks of 13 at 2.4 eV, 6.5 at 4.2 eV and 4.2 at 6.3 eV.", "Light of 589 nm lies above the direct gap, so the index there is the real part of a complex one, which we haven't tested and which can change fast with the wavelength. The mean index doesn't rise from 656 nm to 486, where it is 4.13 and 2.45, so it has no Abbe number.", "Sunlight (AM1.5G) offers 38.0 mA/cm² above the band gap of 1.24 eV, of which a film 500 nm thick on a mirror, with no reflection at its front, absorbs 35.2. With only the radiative loss of a perfect absorber with that gap, a film's efficiency would be 30.6%. That is as uncertain as the absorption near the edge.", "The shift exceeds the gap that it corrects, so the strength of the absorption near the edge is uncertain. Where that absorption is strong, the index is uncertain too, even at long wavelengths. In a magnet one shift for all transitions is crude, and those within an ion's own shell, which colour many such crystals, are missing. Its magnetic order, with its orbitals, has less symmetry than the given structure, and so adds to any difference between polarisations. Domains, or warmth, would average that part out.", "The order of its spins splits polarisations that the given structure makes alike, so the spread of the onsets is unsure, and the birefringence may owe something to that order.", "HSE06 can hold up moments and open a false gap in a compound of a 4d or 5d metal that is really a metal, as many ruthenates and molybdates are.", "The remaining notes are on the crystal's structure and ground state.", "In its magnetic order, a distortion shifts atoms by up to 0.01 Å, which is averaged out in the structure that is given.", "The crystal has moments on Rh, which has no U, and in our tests on such compounds the gap in r²SCAN+U was typically a third of HSE06's.", "The ground state leaves out spin–orbit coupling, which is strong on Rh, and can change or remove the moments, and with them the order and any gap."]}, "run_times": {"this_property": ["HSE06 single point with band energies (40 atoms, 16 k-points, bands at 5 k-points, spin-polarised): 92 s on 32 vCPUs (AMD EPYC).", "r²SCAN+U single point with independent-particle optics, 2 runs (40 atoms, 128 k-points, spin-polarised): 59 s (1 k-point for the optics, 131 empty bands) and 96 min (194 empty bands) on 16 vCPUs (AMD EPYC).", "Together these used 27 vCPU-hours."]}}